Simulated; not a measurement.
{"formula": "CaLaFeSnO6", "space_group": "Pc", "property": "band gap", "method": {"name": "HSE06, without phonons or spin–orbit coupling, but for the values that name the coupling", "program": "dft", "known_error": "In our tests on 44 magnetic insulators of 3d metals, HSE06 missed the measured gap, mostly an edge of absorption, by 0.7 eV on average, and was usually too wide."}, "notes": ["Whether the gap is direct is judged in the zone of the magnetic cell, which is twice as large as the crystal's primitive cell and folds its bands.", "Excitations within a partly filled d shell can absorb light far below this gap.", "That is with the moments along c, and is only an estimate, since a magnet's band edges may be other states in the two methods.", "The remaining notes are on the crystal's structure and ground state.", "r²SCAN+U can choose the wrong magnetic order, or give one to a crystal that really has none."], "structure": {"cell": {"a": 5.551, "b": 5.66, "c": 9.651, "beta": 124.93}, "sites": [["Ca", "2a", 0, 0.2006, 0], ["La", "2a", 0.477, 0.2898, 0.4995], ["Fe", "2a", 0.2374, 0.2495, 0.7507], ["Sn", "2a", 0.7356, 0.2498, 0.2487], ["O", "2a", 0.0765, 0.0383, 0.296], ["O", "2a", 0.3889, 0.4566, 0.2002], ["O", "2a", 0.48, 0.0425, 0.7035], ["O", "2a", 0.5799, 0.2753, 0.9974], ["O", "2a", 0.9038, 0.2201, 0.5017], ["O", "2a", 0.9914, 0.4534, 0.7988]], "relaxed_in": "r²SCAN+U (U = 2.5 eV on Fe)", "starting_structure": "a calculated one from the Materials Project"}, "values": {"band_gap_eV": 3.79, "gap_type": "indirect, but nearly direct", "least_direct_gap_eV": 3.81, "band_gap_with_spin_orbit_eV": 3.78, "sizes_of_the_largest_moments_within_atomic_spheres_μB": {"Fe": 4.05}}, "ground_state": {"method": "r²SCAN+U", "program": "dft", "energy_above_hull_meV_per_atom": 30, "band_gap_eV": 2.79, "band_gap_with_spin_orbit_eV": 2.78, "magnetic_order": "antiferromagnetic"}, "notes_on_the_results": {"notes": ["The gap with spin–orbit coupling is HSE06's, less the 0.01 eV that the coupling takes from the gap in r²SCAN+U on this structure."]}, "run_times": {"this_property": ["HSE06 single point with band energies (40 atoms, 16 k-points, bands at 3 k-points, spin-polarised): 2.0 min on 32 vCPUs (AMD EPYC)."]}}